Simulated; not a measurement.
{"formula": "Cs2NiFe(CN)6", "space_group": "Fm-3m", "property": "effective masses", "method": {"name": "r²SCAN without spin–orbit coupling or phonons, as the bare bands' conductivity masses, averaged over each edge's carriers at 300 K", "program": "The DFT code and BoltzTraP2 26.3.1", "known_error": "We have no test on magnets or on bands as narrow as its electrons' and holes', whose masses depend strongly on the functional, and whose real carriers often hop as small polarons."}, "notes": ["The distance to the next band is the least at one k-point, among the states within 0.1 eV of the edge.", "A density-of-states mass is that of one band with both spins which would hold as many carriers.", "The moments are held in their order, which a real crystal may have lost at 300 K. Another order, even of nearly the same energy, can halve or double a heavy mass.", "The remaining notes are on the crystal's structure and ground state.", "r²SCAN can choose the wrong magnetic order, or give one to a crystal that really has none."], "caution": "Some of these results are doubtful; see the notes after them.", "structure": {"cell": {"a": 10.213}, "sites": [["Cs", "8c", 0.25, 0.25, 0.25], ["Ni", "4a", 0, 0, 0], ["Fe", "4b", 0.5, 0.5, 0.5], ["C", "24e", 0.3157, 0, 0], ["N", "24e", 0.2013, 0, 0]], "relaxed_in": "r²SCAN", "starting_structure": "a calculated one from the Materials Project"}, "values": {"electron_mass_mₑ": 4.6, "electron_density_of_states_mass_mₑ": 8.8, "effective_density_of_conduction_states_at_300_K_per_cm3": 6.6e+20, "conduction_bottom_at": "X", "distance_to_the_next_conduction_band_of_its_spin_eV": 0.0, "distance_to_the_conduction_bottom_of_the_other_spin_eV": 1.5, "hole_mass_mₑ": 4.3, "hole_density_of_states_mass_mₑ": 14, "effective_density_of_valence_states_at_300_K_per_cm3": 1.3e+21, "valence_top_at": "Γ", "distance_to_the_next_valence_band_of_its_spin_eV": 0.0, "distance_to_the_valence_top_of_the_other_spin_eV": 0.02}, "ground_state": {"method": "r²SCAN", "program": "dft", "energy_above_hull_meV_per_atom": 12, "magnetic_order": "ferromagnetic", "kind_of_order_is_decided_in_this_method": false}, "notes_on_the_results": {"notes": ["The conduction band comes within 0.02 eV of its bottom at Γ too.", "Three bands of one spin meet at the valence top.", "HSE06 puts the valence top at X, so the holes' masses may differ from these.", "The gap of these bands, 3.06 eV, is well under HSE06's, 5.30, but HSE06 can overstate the gaps of such compounds, so either may be the nearer.", "The remaining notes are on the crystal's structure and ground state.", "The magnetic order is undecided, since the lowest states are too close to rank with confidence. The spins lie 7.2 Å or more apart and hardly couple, so they would be paramagnetic at all but the lowest temperatures.", "The gap depends on the order: in r²SCAN and on the same k-points, another state, with opposed spins and no net moment, has a gap that is 0.09 eV wider.", "Without a U, the gap in r²SCAN of a compound with moments on an open d shell can be several times too narrow."]}, "run_times": {"this_property": ["r²SCAN single point with band energies, 5 runs (16 atoms, 6×6×6 k-mesh, spin-polarised): from 9 s (bands at 16 k-points) to 28 s (bands at 320 k-points) on 16 vCPUs (AMD EPYC), summing to 90 s.", "r²SCAN single point with band energies (16 atoms, 6×6×6 k-mesh, bands at 1 k-point, spin-polarised): 19 s on 4 vCPUs (AMD EPYC).", "BoltzTraP2, band interpolation and Boltzmann transport (16 atoms, 8 bands, 159 irreducible k-points): 4 s on 4 vCPUs (AMD EPYC).", "Together these used 26 vCPU-minutes."]}}